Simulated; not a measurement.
{"formula": "KAl3(SO4)2(OH)6", "space_group": "R-3m", "property": "the elastic constants, and the bulk, shear and Young's moduli", "method": {"name": "small strains, starting from the crystal as relaxed in r²SCAN+D4", "program": "our DFT code", "run_in": "r²SCAN+D4", "as_run": ["Our DFT code strained the relaxed crystal, in r²SCAN+D4."], "by_quantity": ["bulk modulus: r²SCAN+D4, Hill's mean"], "in_general": "The cell is strained slightly along each independent direction, its atoms are relaxed, and the elastic constants are read from the stresses, in the ground state's own method and magnetic order. The moduli are Hill's means for a dense polycrystal at 0 K. They say how a perfect crystal gives at first, and nothing of when it yields or breaks. Our DFT code, VASP or ABINIT gives the forces and stresses, and our own scripts fit the constants to them. Outside our DFT code they also relax the atoms, and they correct VASP's stress for its cutoff."}, "notes": ["Our DFT code strained the relaxed crystal, in r²SCAN+D4."], "structure": {"cell": {"a": 6.975, "c": 17.058}, "sites": [["K", "3a", 0, 0, 0], ["Al", "9d", 0.5, 0, 0.5], ["H", "18h", 0.1365, 0.8635, 0.5536], ["S", "6c", 0, 0, 0.3049], ["O", "6c", 0, 0, 0.3904], ["O", "18h", 0.1155, 0.8845, 0.7248], ["O", "18h", 0.1262, 0.8738, 0.1402]], "relaxed_in": "r²SCAN+D4", "starting_structure": "a measured one from the Crystallography Open Database"}, "values": {"bulk_modulus_in_GPa": 69, "shear_modulus_in_GPa": 56, "Young's_modulus_in_GPa": 132}, "notes_on_the_results": {"notes": ["Elastic constants in GPa (atoms relaxed under strains of about 1%, x along a and y in the plane of a and b): C₁₁ = 200, C₁₂ = 52.1, C₁₃ = 29.2, C₃₃ = 76.6, C₄₄ = 49.2, C₁₄ = 5.1.", "A polycrystal, by Hill's mean: bulk modulus 69.2 GPa, shear modulus 55.8 GPa, Young's modulus 132 GPa, Poisson's ratio 0.18.", "A scan of these strained cells with the program dftd4 found no sharp step in D4."]}, "run_times": {"this_calculation": ["Our DFT code, r²SCAN+D4 relaxation in a fixed cell for the elastic constants, 5 runs (26 atoms, 108 k-points): from 7 s (2 steps) to 21 s (6 steps) on 16 vCPUs, summing to 71 s.", "dftd4, D4 dispersion coefficients under strain (26 atoms): 1 s on 4 vCPUs (Intel Xeon).", "Together these used 19 vCPU-minutes."]}}